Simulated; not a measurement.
{"formula": "C15H13KN2OS2", "space_group": "P-1", "property": "band gap", "method": {"name": "HSE06, without phonons or spin–orbit coupling, but for the values that name the coupling", "program": "dft", "known_error": "In our tests on 150 semiconductors to which it gave 1 to 4 eV, HSE06 missed the measured gap by 0.3 eV on average, and was up to about 1 eV too narrow in ionic ones."}, "notes": ["HSE06's band edges were sought on its k-mesh, at points where the ground state's bands lie at or near their edges, and where its own levels pointed to a narrower gap. So a place that symmetry doesn't fix is usually taken from those bands, and is only rough.", "Coordinates of k are in the reciprocal axes of the conventional cell."], "structure": {"cell": {"a": 6.578, "b": 10.403, "c": 12.139, "alpha": 65, "beta": 91.43, "gamma": 79.62}, "sites": [["K", "2i", 0.1929, 0.4422, 0.1518], ["C", "2i", 0.241, 0.2652, 0.4923], ["C", "2i", 0.2482, 0.2439, 0.6159], ["C", "2i", 0.2585, 0.103, 0.7125], ["C", "2i", 0.2399, 0.1421, 0.466], ["C", "2i", 0.252, 0.3648, 0.6395], ["C", "2i", 0.2308, 0.0486, 0.326], ["C", "2i", 0.2568, 0.0032, 0.565], ["C", "2i", 0.2665, 0.9864, 0.688], ["C", "2i", 0.2491, 0.5057, 0.4253], ["C", "2i", 0.2542, 0.4964, 0.5439], ["C", "2i", 0.2497, 0.9069, 0.4174], ["C", "2i", 0.263, 0.8842, 0.5376], ["C", "2i", 0.2328, 0.862, 0.1224], ["C", "2i", 0.3221, 0.8151, 0.0288], ["C", "2i", 0.3751, 0.3857, 0.9147], ["O", "2i", 0.4217, 0.6628, 0.0895], ["N", "2i", 0.2267, 0.1629, 0.3483], ["N", "2i", 0.2409, 0.3956, 0.399], ["H", "2i", 0.1171, 0.8001, 0.1677], ["H", "2i", 0.1577, 0.9768, 0.077], ["H", "2i", 0.2645, 0.0918, 0.8057], ["H", "2i", 0.2203, 0.0697, 0.2301], ["H", "2i", 0.253, 0.3524, 0.7328], ["H", "2i", 0.1999, 0.8226, 0.9622], ["H", "2i", 0.2528, 0.6081, 0.348], ["H", "2i", 0.2811, 0.878, 0.7609], ["H", "2i", 0.2597, 0.5905, 0.5601], ["H", "2i", 0.2524, 0.8185, 0.3921], ["H", "2i", 0.2792, 0.7767, 0.6124], ["H", "2i", 0.3562, 0.8485, 0.1908], ["H", "2i", 0.4365, 0.8766, 0.9816], ["S", "2i", 0.2139, 0.2705, 0.9782], ["S", "2i", 0.3009, 0.5686, 0.8485]], "relaxed_in": "r²SCAN+rVV10", "starting_structure": "a measured one from the Crystallography Open Database"}, "values": {"band_gap_eV": 3.01, "gap_type": "indirect", "valence_top_at": "Γ", "conduction_bottom_at": "near k = (−0.29, 0.13, 0.49)", "least_direct_gap_eV": 3.04, "least_direct_gap_at": "zone-boundary point k = (0, 0.5, 0.5)", "band_gap_with_spin_orbit_eV": 3.01}, "ground_state": {"method": "r²SCAN+rVV10", "program": "dft", "energy_above_hull_meV_per_atom": 190, "band_gap_eV": 2.14, "magnetic_order": "none"}, "notes_on_the_results": {"notes": ["Spin–orbit coupling doesn't change the gap in r²SCAN on this structure, and so is taken not to change HSE06's."]}, "run_times": {"this_property": ["HSE06 single point with band energies (68 atoms, 12 k-points, bands at 7 k-points): 72 s on 32 vCPUs (AMD EPYC).", "r²SCAN single point, 2 runs (68 atoms): 13 s (18 k-points) and 28 s (72 k-points) on 16 vCPUs (AMD EPYC).", "r²SCAN single point with band energies, 3 runs (68 atoms, 18 k-points): from 17 s (bands at 15 k-points) to 35 s (bands at 69 k-points) on 16 vCPUs (AMD EPYC), summing to 83 s.", "r²SCAN+SOC single point with band energies (68 atoms, 18 k-points, with a search for the band edges over many further k-points): 47 s on 16 vCPUs (AMD EPYC).", "Together these used 84 vCPU-minutes.", "Of these, the runs added for a study of the band edges with spin–orbit coupling (methods run: r²SCAN, r²SCAN+SOC) used 46 vCPU-minutes.", "A calculation may also rest on runs that weren't added for it."]}}